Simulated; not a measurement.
{"series": "Wet etching of Si(GeH₃)(OH)₂–GeH₃, with 6 further water molecules", "what_changes": "the etchant", "about": "These values are gathered from the members' own records, and the series may have further members that aren't given here. A pair of members is compared in the methods that have both. The methods disagree on it if two put it in opposite orders, each by more than any stated margin, and it's otherwise too close to tell if one is within that margin. Signs are counted likewise. A percentage is null where the mean size is within the margin. Agreement between methods doesn't show that they're right.", "quantities": [{"quantity": "the free-energy barrier at 25 °C, in kJ/mol, as the largest rise from the separate reactants, their complex or an intermediate", "methods_and_checks": ["Each cluster is a free molecule, whose name gives the bond that breaks after a dash, or as atoms 1 and 2 of its SMILES, and one step's rate isn't a film's etch rate. The functionals' values are def2-TZVPD single points by PySCF 2.15.1, in SMD water unless another continuum is named, on B3LYP-D4's structures, which a learned potential proposed, and with B3LYP-D4's vibrations. Any CCSD(T) is Psi4 1.11's DLPNO, with MP2's correction to the basis limit and ωB97M-V's solvation. The separate reactants are the cluster alone, and the etchant with its waters, each at 1 mol/L but for water, which is pure. Every method's barrier is along the path whose top is the lowest found by ωB97M-V, though it may start from a minimum beside that path, and every method's highest free energy is on that same path, which needn't be the lowest by the other methods. These calculations missed their check against measurements. ωB97M-V's barriers are 13 kJ/mol (17%) off on average for molecules in water, and order 49 of 53 clearly different pairs rightly, but its differences are about as far off as the measured ones are large. Against films' etch rates it's 27 kJ/mol (30%) off for Si, Ge and their compounds, and 44 (54%) too low for metals' oxides. It orders only 24 of 35 clear pairs of films rightly, and wrongly makes nitride faster than silica in dilute HF, and Ge slower than Si in H₂O₂.", {"for": ["OH⁻"], "about": "Water's own path also runs in such a bath, so a barrier above water's doesn't mean that this etchant slows the step."}, {"for": ["H₂O₂, as an oxidant", "HO₂⁻, as an oxidant"], "about": "In our oxidations by peroxides, ωB97M-V is on average 14 kJ/mol (about 12% of the barrier) above CCSD(T) at 100 highest saddles whose O–O is over 1.7 Å, by up to 49, but on average level with it at 292 shorter ones. So a barrier with a long O–O is probably too high, and its choice between two mechanisms with unlike O–O lengths is unreliable."}, {"for": ["H₂O₂, as an oxidant", "HO₂⁻, as an oxidant"], "about": "The products' complex is the lowest oxidised form that was found, which may lie further steps beyond the last saddle."}], "members": [{"member": "water", "note": "Associative.", "ωB97M-V": 73.7, "PBE0-D3(BJ)": 66.2, "r²SCAN-D4": 57.0, "LC-ωPBE-D3(BJ)": 84.2, "ωB97M-V in C-PCM": 78.6}, {"member": "OH⁻", "note": "Associative.", "ωB97M-V": 57.6, "PBE0-D3(BJ)": 62.8, "r²SCAN-D4": 59.5, "LC-ωPBE-D3(BJ)": 56.6, "ωB97M-V in C-PCM": 60.6}, {"member": "HF", "note": "Associative.", "ωB97M-V": 54.5, "PBE0-D3(BJ)": 57.6, "r²SCAN-D4": 48.5, "LC-ωPBE-D3(BJ)": 67.4, "ωB97M-V in C-PCM": 63.3}, {"member": "F⁻", "note": "Associative.", "ωB97M-V": 47.8, "PBE0-D3(BJ)": 49.3, "r²SCAN-D4": 40.2, "LC-ωPBE-D3(BJ)": 66.8, "ωB97M-V in C-PCM": 32.0}, {"member": "HF₂⁻", "note": "Associative.", "ωB97M-V": 49.1, "PBE0-D3(BJ)": 49.7, "r²SCAN-D4": 47.7, "LC-ωPBE-D3(BJ)": 57.1, "ωB97M-V in C-PCM": 45.2}, {"member": "H₂O₂, as an oxidant", "note": "Oxidation in several steps.", "ωB97M-V": 81.6, "PBE0-D3(BJ)": 67.5, "r²SCAN-D4": 54.3, "LC-ωPBE-D3(BJ)": 101.4, "ωB97M-V in C-PCM": 90.8}, {"member": "HO₂⁻, as an oxidant", "note": "Oxidation in several steps.", "ωB97M-V": 38.6, "PBE0-D3(BJ)": 47.5, "r²SCAN-D4": 41.8, "LC-ωPBE-D3(BJ)": 62.8, "ωB97M-V in C-PCM": 30.1}], "agreement": {"margin": 4.0, "all methods": {"on_each_member's_sign": {"agree": 7, "disagree": 0}, "on_each_pair's_order": {"agree": 9, "disagree": 6, "too_close_to_tell": 6}}, "PBE0-D3(BJ) against ωB97M-V": {"on_each_member's_sign": {"agree": 7, "disagree": 0}, "on_each_pair's_order": {"agree": 15, "disagree": 0, "too_close_to_tell": 6}, "mean_difference": -0.329, "mean_absolute_difference_as_percent_of_the_mean_size": 10.2, "mean_absolute_difference_in_changes_between_members_as_percent_of_their_mean_size": 51.2}, "r²SCAN-D4 against ωB97M-V": {"on_each_member's_sign": {"agree": 7, "disagree": 0}, "on_each_pair's_order": {"agree": 14, "disagree": 1, "too_close_to_tell": 6}, "mean_difference": -7.7, "mean_absolute_difference_as_percent_of_the_mean_size": 15.9, "mean_absolute_difference_in_changes_between_members_as_percent_of_their_mean_size": 71.3}, "LC-ωPBE-D3(BJ) against ωB97M-V": {"on_each_member's_sign": {"agree": 7, "disagree": 0}, "on_each_pair's_order": {"agree": 13, "disagree": 3, "too_close_to_tell": 5}, "mean_difference": 13.3, "mean_absolute_difference_as_percent_of_the_mean_size": 23.7, "mean_absolute_difference_in_changes_between_members_as_percent_of_their_mean_size": 56.9}, "ωB97M-V in C-PCM against ωB97M-V": {"on_each_member's_sign": {"agree": 7, "disagree": 0}, "on_each_pair's_order": {"agree": 18, "disagree": 0, "too_close_to_tell": 3}, "mean_difference": -0.329, "mean_absolute_difference_as_percent_of_the_mean_size": 13.4, "mean_absolute_difference_in_changes_between_members_as_percent_of_their_mean_size": 62.5}}}, {"quantity": "the path's highest free energy above the separate reactants at 25 °C, in kJ/mol", "methods_and_checks": ["Each cluster is a free molecule, whose name gives the bond that breaks after a dash, or as atoms 1 and 2 of its SMILES, and one step's rate isn't a film's etch rate. The functionals' values are def2-TZVPD single points by PySCF 2.15.1, in SMD water unless another continuum is named, on B3LYP-D4's structures, which a learned potential proposed, and with B3LYP-D4's vibrations. Any CCSD(T) is Psi4 1.11's DLPNO, with MP2's correction to the basis limit and ωB97M-V's solvation. The separate reactants are the cluster alone, and the etchant with its waters, each at 1 mol/L but for water, which is pure. Every method's barrier is along the path whose top is the lowest found by ωB97M-V, though it may start from a minimum beside that path, and every method's highest free energy is on that same path, which needn't be the lowest by the other methods. These calculations missed their check against measurements. ωB97M-V's barriers are 13 kJ/mol (17%) off on average for molecules in water, and order 49 of 53 clearly different pairs rightly, but its differences are about as far off as the measured ones are large. Against films' etch rates it's 27 kJ/mol (30%) off for Si, Ge and their compounds, and 44 (54%) too low for metals' oxides. It orders only 24 of 35 clear pairs of films rightly, and wrongly makes nitride faster than silica in dilute HF, and Ge slower than Si in H₂O₂.", {"for": ["OH⁻"], "about": "Water's own path also runs in such a bath, so a barrier above water's doesn't mean that this etchant slows the step."}, {"for": ["H₂O₂, as an oxidant", "HO₂⁻, as an oxidant"], "about": "In our oxidations by peroxides, ωB97M-V is on average 14 kJ/mol (about 12% of the barrier) above CCSD(T) at 100 highest saddles whose O–O is over 1.7 Å, by up to 49, but on average level with it at 292 shorter ones. So a barrier with a long O–O is probably too high, and its choice between two mechanisms with unlike O–O lengths is unreliable."}, {"for": ["H₂O₂, as an oxidant", "HO₂⁻, as an oxidant"], "about": "The products' complex is the lowest oxidised form that was found, which may lie further steps beyond the last saddle."}], "members": [{"member": "water", "ωB97M-V": 73.7, "PBE0-D3(BJ)": 66.2, "r²SCAN-D4": 57.0, "LC-ωPBE-D3(BJ)": 84.2, "ωB97M-V in C-PCM": 78.6}, {"member": "OH⁻", "ωB97M-V": 40.0, "PBE0-D3(BJ)": 39.7, "r²SCAN-D4": 33.2, "LC-ωPBE-D3(BJ)": 45.1, "ωB97M-V in C-PCM": 33.7}, {"member": "HF", "ωB97M-V": 54.5, "PBE0-D3(BJ)": 57.6, "r²SCAN-D4": 48.5, "LC-ωPBE-D3(BJ)": 67.4, "ωB97M-V in C-PCM": 63.3}, {"member": "F⁻", "ωB97M-V": 47.8, "PBE0-D3(BJ)": 49.3, "r²SCAN-D4": 40.2, "LC-ωPBE-D3(BJ)": 66.8, "ωB97M-V in C-PCM": 32.0}, {"member": "HF₂⁻", "ωB97M-V": 49.1, "PBE0-D3(BJ)": 49.7, "r²SCAN-D4": 47.7, "LC-ωPBE-D3(BJ)": 57.1, "ωB97M-V in C-PCM": 45.2}, {"member": "H₂O₂, as an oxidant", "ωB97M-V": 81.6, "PBE0-D3(BJ)": 67.5, "r²SCAN-D4": 54.3, "LC-ωPBE-D3(BJ)": 101.4, "ωB97M-V in C-PCM": 90.8}, {"member": "HO₂⁻, as an oxidant", "ωB97M-V": 33.8, "PBE0-D3(BJ)": 33.9, "r²SCAN-D4": 27.4, "LC-ωPBE-D3(BJ)": 60.2, "ωB97M-V in C-PCM": 15.3}], "agreement": {"margin": 4.0, "all methods": {"on_each_member's_sign": {"agree": 7, "disagree": 0}, "on_each_pair's_order": {"agree": 14, "disagree": 2, "too_close_to_tell": 5}}, "PBE0-D3(BJ) against ωB97M-V": {"on_each_member's_sign": {"agree": 7, "disagree": 0}, "on_each_pair's_order": {"agree": 19, "disagree": 0, "too_close_to_tell": 2}, "mean_difference": -2.37, "mean_absolute_difference_as_percent_of_the_mean_size": 7.1, "mean_absolute_difference_in_changes_between_members_as_percent_of_their_mean_size": 32.4}, "r²SCAN-D4 against ωB97M-V": {"on_each_member's_sign": {"agree": 7, "disagree": 0}, "on_each_pair's_order": {"agree": 18, "disagree": 0, "too_close_to_tell": 3}, "mean_difference": -10.3, "mean_absolute_difference_as_percent_of_the_mean_size": 19.0, "mean_absolute_difference_in_changes_between_members_as_percent_of_their_mean_size": 46.1}, "LC-ωPBE-D3(BJ) against ωB97M-V": {"on_each_member's_sign": {"agree": 7, "disagree": 0}, "on_each_pair's_order": {"agree": 17, "disagree": 1, "too_close_to_tell": 3}, "mean_difference": 14.5, "mean_absolute_difference_as_percent_of_the_mean_size": 26.7, "mean_absolute_difference_in_changes_between_members_as_percent_of_their_mean_size": 44.1}, "ωB97M-V in C-PCM against ωB97M-V": {"on_each_member's_sign": {"agree": 7, "disagree": 0}, "on_each_pair's_order": {"agree": 19, "disagree": 0, "too_close_to_tell": 2}, "mean_difference": -3.09, "mean_absolute_difference_as_percent_of_the_mean_size": 17.7, "mean_absolute_difference_in_changes_between_members_as_percent_of_their_mean_size": 66.0}}}, {"quantity": "the free energy of the whole reaction with the neutral reagent, between separate molecules with no explicit water at 25 °C, in kJ/mol", "methods_and_checks": ["Each cluster is a free molecule, whose name gives the bond that breaks after a dash, or as atoms 1 and 2 of its SMILES, and one step's rate isn't a film's etch rate. The functionals' values are def2-TZVPD single points by PySCF 2.15.1, in SMD water unless another continuum is named, on B3LYP-D4's structures, which a learned potential proposed, and with B3LYP-D4's vibrations. Any CCSD(T) is Psi4 1.11's DLPNO, with MP2's correction to the basis limit and ωB97M-V's solvation. The separate reactants are the cluster alone, and the etchant with its waters, each at 1 mol/L but for water, which is pure.", "Against eight measured equilibria, ωB97M-V's net reactions are 28 kJ/mol (109%) too favourable for the four in which HF replaces a borate's OH, and 6 (47%) off on average for the rest.", {"for": ["HF"], "about": "Against the NBS tables (Wagman et al., J. Phys. Chem. Ref. Data 11, Suppl. 2, 1982), ωB97M-V in SMD hydrates a lone HF 14 kJ/mol (43%) too weakly, and a water 4 kJ/mol (16%) too strongly, which by itself makes the side with HF too high."}], "members": [{"member": "water", "ωB97M-V": -110.1, "PBE0-D3(BJ)": -94.5, "r²SCAN-D4": -108.8, "LC-ωPBE-D3(BJ)": -100.9, "CCSD(T)": -106.2, "ωB97M-V in C-PCM": -114.1}, {"member": "HF", "ωB97M-V": -146.1, "PBE0-D3(BJ)": -128.3, "r²SCAN-D4": -145.7, "LC-ωPBE-D3(BJ)": -135.7, "CCSD(T)": -141.7, "ωB97M-V in C-PCM": -146.4}, {"member": "H₂O₂, as an oxidant", "ωB97M-V": -470.1, "PBE0-D3(BJ)": -449.2, "r²SCAN-D4": -461.9, "LC-ωPBE-D3(BJ)": -463.4, "CCSD(T)": -476.9, "ωB97M-V in C-PCM": -467.3}], "agreement": {"margin": 4.0, "all methods": {"on_each_member's_sign": {"agree": 3, "disagree": 0}, "on_each_pair's_order": {"agree": 3, "disagree": 0}}, "PBE0-D3(BJ) against ωB97M-V": {"on_each_member's_sign": {"agree": 3, "disagree": 0}, "on_each_pair's_order": {"agree": 3, "disagree": 0}, "mean_difference": 18.1, "mean_absolute_difference_as_percent_of_the_mean_size": 7.5, "mean_absolute_difference_in_changes_between_members_as_percent_of_their_mean_size": 1.5}, "r²SCAN-D4 against ωB97M-V": {"on_each_member's_sign": {"agree": 3, "disagree": 0}, "on_each_pair's_order": {"agree": 3, "disagree": 0}, "mean_difference": 3.3, "mean_absolute_difference_as_percent_of_the_mean_size": 1.4, "mean_absolute_difference_in_changes_between_members_as_percent_of_their_mean_size": 2.2}, "LC-ωPBE-D3(BJ) against ωB97M-V": {"on_each_member's_sign": {"agree": 3, "disagree": 0}, "on_each_pair's_order": {"agree": 3, "disagree": 0}, "mean_difference": 8.77, "mean_absolute_difference_as_percent_of_the_mean_size": 3.6, "mean_absolute_difference_in_changes_between_members_as_percent_of_their_mean_size": 1.0}, "CCSD(T) against ωB97M-V": {"on_each_member's_sign": {"agree": 3, "disagree": 0}, "on_each_pair's_order": {"agree": 3, "disagree": 0}, "mean_difference": 0.5, "mean_absolute_difference_as_percent_of_the_mean_size": 2.1, "mean_absolute_difference_in_changes_between_members_as_percent_of_their_mean_size": 3.1}, "ωB97M-V in C-PCM against ωB97M-V": {"on_each_member's_sign": {"agree": 3, "disagree": 0}, "on_each_pair's_order": {"agree": 3, "disagree": 0}, "mean_difference": -0.5, "mean_absolute_difference_as_percent_of_the_mean_size": 1.0, "mean_absolute_difference_in_changes_between_members_as_percent_of_their_mean_size": 1.9}}}]}